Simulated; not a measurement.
{"formula": "FeBO3", "space_group": "R-3c", "property": "magnetic ground state among collinear orders", "method": {"name": "r²SCAN+U (U = 2.5 eV on Fe)", "program": "dft", "known_error": "On oxides and halides with a U in our tests, it told rightly whether a magnet has a net moment or is an antiferromagnet in 158 of 184, missed measured ordered moments by 0.3 μB on average, and gave an order to 10 of 11 that really have none."}, "notes": ["The moments are spins alone, and a site's is that within a sphere whose radius is about 0.4 of its atom's shortest bond.", "In our tests on oxides, the gap in r²SCAN with a U missed measured ones by 0.5 eV on average, and was about as often too wide as too narrow."], "caution": "Some of these results are doubtful; see the notes after them.", "structure": {"cell": {"a": 4.633, "c": 14.535}, "sites": [["Fe", "6b", 0, 0, 0], ["B", "6a", 0, 0, 0.25], ["O", "18e", 0.2972, 0, 0.25]], "relaxed_in": "r²SCAN+U (U = 2.5 eV on Fe)", "starting_structure": "a measured one from the Crystallography Open Database"}, "values": {"magnetic_order": "antiferromagnetic", "kind_of_order_is_decided_in_this_method": true, "net_moment_μB_per_formula_unit": 0.0, "site_moments_μB": {"Fe": [4.05, -4.05]}, "list_of_orders": [{"order": "the ground state's order (spins opposed in all of the Fe–Fe pairs at 3.62 Å and none at 4.65 Å)", "energy_meV_per_magnetic_atom": -109}, {"order": "spins opposed in 2/3 of the Fe–Fe pairs at 3.62 Å and 2/3 at 4.65 Å", "energy_meV_per_magnetic_atom": -71}, {"order": "spins opposed in half of the Fe–Fe pairs at 3.62 Å and 2/3 at 4.65 Å", "energy_meV_per_magnetic_atom": -59}, {"order": "spins opposed in half of the Fe–Fe pairs at 3.62 Å and none at 4.65 Å", "energy_meV_per_magnetic_atom": -57}, {"order": "parallel spins", "energy_meV_per_magnetic_atom": 0}]}, "measured": ["The measured magnetic order is antiferromagnetic, canted, with weak ferromagnetism (quoted by Gabrielyan et al., arXiv:2310.20422, 2023).", "The measured ordered moment of its Fe atoms is 4.7 μB, at 77 K (quoted by Guo et al., arXiv:2207.07592, 2022).", "A real order can be non-collinear, or repeat over a longer distance than any of the few arrangements that are calculated.", "An ordered moment that is measured by neutrons includes the orbital part, and in an antiferromagnet is lowered by zero-point fluctuations of the spins, while a calculated one is the spin within a sphere."], "ground_state": {"method": "r²SCAN+U", "program": "dft", "energy_above_hull_meV_per_atom": 0}, "notes_on_the_results": {"notes": ["By their coarse meshes of k-points, the list's energies can be several meV off.", "Spins are opposed in all of the Fe–Fe pairs at 3.61 Å and in none at 4.63 Å. The spins form alternating (001) layers, 2.4 Å apart.", "This is the lowest state found from seven collinear starts. The list's distances and energies, per Fe, are from rougher runs with fewer k-points, on the structure relaxed from parallel spins. With the two compared states relaxed and with the full k-points, this state lies 111 meV per Fe below parallel spins. The list leaves out further states, from −44 up."]}}